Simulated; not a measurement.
{"material": "amorphous Si₀.₈B₀.₂O₁.₃₈N₀.₃₅ on InAs", "family": "amorphous insulators on silicon, germanium and other cubic channels", "design": {"channel": "InAs", "host": "Si", "guest": "B", "share": 0.2, "nitrogen": 0.2}, "what": "one cell of amorphous Si₀.₈B₀.₂O₁.₃₈N₀.₃₅", "formula": "B9N15O63Si36", "method": "Quenched from the melt with the learned potential PET-MAD, which also gave the vibrations, and relaxed with its cell in r²SCAN (our DFT code). The gap with vibrations is from one snapshot, so its difference from the gap at rest is noisy. A gap is at Γ. It passes over one filled level for every 20 anions, and up to as many empty ones that are spread over fewer than ten atoms. The optical permittivity is from r²SCAN in VASP.", "check_against_measurements": {"summary": "This method failed its check, against internal photoemission from one group on 12 channels and photoemission from seven groups on silicon. Between channels, a change in the insulator's conduction edge over the channel's valence edge was 0.68 eV off (root mean square), where 0.5 was allowed and predicting no change gives 0.70. A change of insulator was 0.69 eV off for electrons, against 0.64, and 0.87 for holes, against 0.92. Without silica, both were about twice as far off as predicting no change. Against internal photoemission, the conduction edges of insulators other than silica lay 0.5 eV too low on silicon, on average, and 0.5 eV too high on germanium. Barriers for holes were 0.7 eV too high on average, and Al₂O₃'s and HfO₂'s on silicon 0.9 to 2.3 eV too high. Nine of the alloy channels weren't compared, SiGe among them. The channel's gap, which the barrier for electrons subtracts, is unchecked, as are the density, the permittivity and the bonds.", "properties": {}}, "caveats": ["By our own rule, a cell is partly crystallised if its cations' strongest Bragg peak is over half a perfect crystal's. Glassy ones have 0.15 to 0.4 of it, and some lie between.", "The hybrid's gaps of these glasses can miss those of real films by about 2 eV either way. Silica's is 9.9 eV against a measured 8.9 (Afanas'ev and Stesmans, 2000)."], "quench_ps": 13.8, "partly_crystallised": false, "density_g_cm3": 2.241, "optical_permittivity_zz": 2.323, "gap_ev": {"r2scan": 4.95, "hse06": 5.914, "dielectric_dependent_pbe0": 8.367, "dielectric_dependent_pbe0_with_vibrations": 9.112}, "cations": {"B": {"anions_around": 3.0, "median_bond_angstrom": 1.376}, "Si": {"anions_around": 3.972, "median_bond_angstrom": 1.633}}, "largest_force_left_ev_angstrom": 0.035, "structure_from_learned_potential": {"lattice_angstrom": [[12.042, 0.0, 0.0], [0.0, 12.042, 0.0], [0.0, 0.0, 12.042]], "sites_fractional": [["O", 0.9709, 0.4746, 0.7759], ["O", 0.1505, 0.6791, 0.4931], ["O", 0.4263, 0.3904, 0.2988], ["N", 0.8262, 0.1834, 0.2996], ["Si", 0.9742, 0.3162, 0.0867], ["O", 0.855, 0.3853, 0.3875], ["O", 0.682, 0.0754, 0.4044], ["Si", 0.5247, 0.2507, 0.8477], ["B", 0.6307, 0.5034, 0.4599], ["O", 0.2582, 0.7654, 0.9741], ["O", 0.4865, 0.6969, 0.3054], ["O", 0.2687, 0.8764, 0.7809], ["Si", 0.5149, 0.7762, 0.7464], ["B", 0.8551, 0.7738, 0.5797], ["O", 0.2441, 0.0678, 0.0876], ["Si", 0.1416, 0.1197, 0.1581], ["O", 0.046, 0.6242, 0.6754], ["O", 0.3685, 0.6791, 0.5335], ["O", 0.4468, 0.863, 0.6669], ["Si", 0.1303, 0.26, 0.9424], ["O", 0.5208, 0.9079, 0.3444], ["O", 0.81, 0.6717, 0.6112], ["O", 0.1762, 0.0395, 0.46], ["Si", 0.7966, 0.1585, 0.1581], ["O", 0.3907, 0.2023, 0.8669], ["O", 0.7745, 0.22, 0.495], ["B", 0.227, 0.0556, 0.3593], ["O", 0.8089, 0.3476, 0.8541], ["N", 0.2281, 0.3569, 0.9054], ["N", 0.585, 0.766, 0.5015], ["O", 0.1379, 0.1587, 0.8517], ["Si", 0.2178, 0.6851, 0.0757], ["Si", 0.3344, 0.8408, 0.8945], ["O", 0.9648, 0.7834, 0.5547], ["O", 0.313, 0.5617, 0.346], ["O", 0.4815, 0.1096, 0.2727], ["B", 0.6073, 0.0661, 0.49], ["Si", 0.1602, 0.2534, 0.387], ["O", 0.1215, 0.0826, 0.6548], ["N", 0.9704, 0.2546, 0.7121], ["Si", 0.5001, 0.402, 0.1873], ["O", 0.411, 0.9385, 0.1555], ["Si", 0.3392, 0.3191, 0.8205], ["O", 0.3426, 0.5499, 0.9219], ["N", 0.6666, 0.0989, 0.1398], ["O", 0.1566, 0.5421, 0.8064], ["Si", 0.9247, 0.2847, 0.3331], ["O", 0.0035, 0.8737, 0.0191], ["Si", 0.7458, 0.329, 0.9723], ["O", 0.0058, 0.3161, 0.9225], ["Si", 0.2172, 0.5005, 0.9188], ["O", 0.8097, 0.4392, 0.587], ["Si", 0.2639, 0.7494, 0.4876], ["Si", 0.5747, 0.7849, 0.3591], ["O", 0.3021, 0.3189, 0.6876], ["O", 0.9522, 0.5792, 0.4823], ["O", 0.5546, 0.5685, 0.981], ["N", 0.1882, 0.1483, 0.2915], ["O", 0.9855, 0.4508, 0.0665], ["Si", 0.542, 0.1565, 0.1614], ["Si", 0.3235, 0.4326, 0.3749], ["O", 0.1172, 0.7425, 0.1458], ["O", 0.7174, 0.6659, 0.1072], ["O", 0.6386, 0.8253, 0.7217], ["O", 0.0279, 0.2532, 0.4152], ["Si", 0.7506, 0.7818, 0.173], ["Si", 0.6556, 0.8567, 0.5897], ["O", 0.3694, 0.9585, 0.9467], ["N", 0.5492, 0.1846, 0.7272], ["N", 0.465, 0.3874, 0.8463], ["Si", 0.827, 0.5632, 0.5311], ["O", 0.6121, 0.9838, 0.5688], ["O", 0.2882, 0.772, 0.3567], ["Si", 0.3681, 0.0259, 0.0603], ["Si", 0.9932, 0.7572, 0.092], ["Si", 0.4999, 0.661, 0.5524], ["N", 0.836, 0.2643, 0.0684], ["O", 0.452, 0.7774, 0.864], ["O", 0.5681, 0.2867, 0.1769], ["O", 0.3154, 0.9902, 0.3405], ["O", 0.643, 0.3905, 0.4563], ["O", 0.7879, 0.8628, 0.5669], ["O", 0.3364, 0.4096, 0.5099], ["B", 0.0573, 0.5442, 0.753], ["Si", 0.0319, 0.6657, 0.5502], ["O", 0.5893, 0.5042, 0.1896], ["Si", 0.3242, 0.9145, 0.6638], ["Si", 0.2231, 0.105, 0.5673], ["O", 0.531, 0.5458, 0.4905], ["N", 0.0941, 0.2268, 0.0746], ["O", 0.9833, 0.3215, 0.222], ["Si", 0.067, 0.1684, 0.7378], ["O", 0.046, 0.0227, 0.1749], ["N", 0.2316, 0.2367, 0.5154], ["N", 0.3437, 0.0556, 0.632], ["O", 0.7229, 0.5702, 0.4435], ["N", 0.1548, 0.5623, 0.03], ["O", 0.6861, 0.8883, 0.1138], ["O", 0.6934, 0.7752, 0.2966], ["O", 0.3229, 0.6707, 0.1586], ["Si", 0.9343, 0.3487, 0.8073], ["B", 0.723, 0.9955, 0.1158], ["B", 0.2914, 0.3257, 0.5722], ["Si", 0.4548, 0.4807, 0.9538], ["N", 0.8386, 0.0291, 0.1085], ["O", 0.4561, 0.1281, 0.0609], ["O", 0.6304, 0.262, 0.9368], ["O", 0.4289, 0.4184, 0.0738], ["N", 0.892, 0.8135, 0.1764], ["O", 0.2088, 0.3702, 0.3402], ["O", 0.9639, 0.639, 0.0367], ["Si", 0.4335, 0.9845, 0.2798], ["B", 0.0341, 0.5482, 0.0457], ["O", 0.5195, 0.1368, 0.508], ["O", 0.253, 0.8592, 0.5641], ["B", 0.7598, 0.1574, 0.3974], ["Si", 0.9468, 0.9456, 0.1221], ["Si", 0.4751, 0.1212, 0.6361], ["Si", 0.7699, 0.3544, 0.4874], ["Si", 0.6505, 0.5521, 0.0769], ["Si", 0.354, 0.6756, 0.2886], ["O", 0.514, 0.6549, 0.6871], ["O", 0.7245, 0.4514, 0.0264]]}, "structure_after_r2scan": {"lattice_angstrom": [[11.895, -0.361, -0.194], [-0.361, 12.182, 0.064], [-0.194, 0.064, 11.912]], "sites_fractional": [["O", 0.9838, 0.4644, 0.7657], ["O", 0.1464, 0.6914, 0.4662], ["O", 0.4298, 0.3898, 0.3034], ["N", 0.8235, 0.1851, 0.2899], ["Si", 0.97, 0.3247, 0.0816], ["O", 0.8427, 0.386, 0.3772], ["O", 0.6849, 0.0637, 0.3938], ["Si", 0.5164, 0.2665, 0.8408], ["B", 0.6223, 0.5002, 0.4791], ["O", 0.2524, 0.7683, 0.9623], ["O", 0.4959, 0.6901, 0.3063], ["O", 0.2691, 0.8734, 0.7658], ["Si", 0.515, 0.7937, 0.7497], ["B", 0.8804, 0.742, 0.6222], ["O", 0.2325, 0.0771, 0.0839], ["Si", 0.1368, 0.1262, 0.1598], ["O", 0.0926, 0.5562, 0.6263], ["O", 0.3679, 0.6783, 0.5226], ["O", 0.4594, 0.8886, 0.6684], ["Si", 0.125, 0.2635, 0.9471], ["O", 0.5115, 0.8994, 0.3464], ["O", 0.8286, 0.6392, 0.6452], ["O", 0.1674, 0.0387, 0.4638], ["Si", 0.7928, 0.1559, 0.1478], ["O", 0.3819, 0.2126, 0.8586], ["O", 0.7628, 0.2183, 0.4835], ["B", 0.2213, 0.0558, 0.3639], ["O", 0.8055, 0.3574, 0.8497], ["N", 0.2241, 0.3634, 0.9095], ["N", 0.5937, 0.7637, 0.5092], ["O", 0.1286, 0.1626, 0.858], ["Si", 0.2164, 0.6934, 0.0704], ["Si", 0.3303, 0.8498, 0.8877], ["O", 0.9946, 0.7506, 0.609], ["O", 0.3135, 0.5588, 0.3324], ["O", 0.4832, 0.1007, 0.277], ["B", 0.6303, 0.0438, 0.4935], ["Si", 0.1553, 0.2536, 0.385], ["O", 0.1124, 0.0875, 0.6587], ["N", 0.955, 0.2443, 0.7145], ["Si", 0.5066, 0.3943, 0.1933], ["O", 0.3897, 0.9406, 0.1564], ["Si", 0.3301, 0.3296, 0.8209], ["O", 0.3462, 0.5542, 0.9364], ["N", 0.6592, 0.0925, 0.1324], ["O", 0.167, 0.5484, 0.8055], ["Si", 0.9185, 0.294, 0.3252], ["O", 0.9987, 0.8817, 0.0146], ["Si", 0.7434, 0.3366, 0.969], ["O", 0.0004, 0.3149, 0.9229], ["Si", 0.217, 0.5058, 0.9249], ["O", 0.8171, 0.4251, 0.584], ["Si", 0.2699, 0.752, 0.4715], ["Si", 0.5787, 0.7867, 0.3647], ["O", 0.2859, 0.3331, 0.6887], ["O", 0.9401, 0.5901, 0.4717], ["O", 0.5611, 0.571, 0.989], ["N", 0.1864, 0.149, 0.2957], ["O", 0.9735, 0.4575, 0.0519], ["Si", 0.5401, 0.1514, 0.1643], ["Si", 0.3241, 0.4332, 0.3699], ["O", 0.1218, 0.7535, 0.14], ["O", 0.7235, 0.6657, 0.1199], ["O", 0.6475, 0.8253, 0.7325], ["O", 0.0217, 0.2588, 0.4095], ["Si", 0.751, 0.7851, 0.1792], ["Si", 0.6827, 0.8438, 0.6009], ["O", 0.3513, 0.969, 0.9428], ["N", 0.5451, 0.2073, 0.7184], ["N", 0.4605, 0.3995, 0.8458], ["Si", 0.8288, 0.5535, 0.5417], ["O", 0.6724, 0.9705, 0.5665], ["O", 0.3009, 0.772, 0.3411], ["Si", 0.3529, 0.0303, 0.0604], ["Si", 0.993, 0.7658, 0.0897], ["Si", 0.4977, 0.662, 0.5596], ["N", 0.8306, 0.2654, 0.0614], ["O", 0.4536, 0.8001, 0.8675], ["O", 0.5701, 0.2805, 0.1872], ["O", 0.3073, 0.9913, 0.3469], ["O", 0.6318, 0.3893, 0.4651], ["O", 0.8174, 0.8288, 0.6012], ["O", 0.3306, 0.4164, 0.5077], ["B", 0.0796, 0.5212, 0.7338], ["Si", 0.046, 0.6484, 0.5432], ["O", 0.6027, 0.4952, 0.1973], ["Si", 0.3297, 0.9205, 0.6535], ["Si", 0.2141, 0.1092, 0.571], ["O", 0.5266, 0.5415, 0.5153], ["N", 0.0889, 0.2352, 0.0812], ["O", 0.9791, 0.341, 0.2176], ["Si", 0.0558, 0.167, 0.741], ["O", 0.0398, 0.0272, 0.1765], ["N", 0.226, 0.2391, 0.5162], ["N", 0.3385, 0.0625, 0.6301], ["O", 0.7167, 0.5691, 0.4632], ["N", 0.1491, 0.5691, 0.0285], ["O", 0.6801, 0.8824, 0.1145], ["O", 0.6992, 0.7868, 0.3053], ["O", 0.3287, 0.6778, 0.1478], ["Si", 0.9295, 0.3449, 0.8026], ["B", 0.7149, 0.9913, 0.1116], ["B", 0.2831, 0.3333, 0.5721], ["Si", 0.4563, 0.4835, 0.9597], ["N", 0.8324, 0.0294, 0.1003], ["O", 0.4465, 0.132, 0.0634], ["O", 0.6216, 0.2717, 0.9352], ["O", 0.4346, 0.4114, 0.0767], ["N", 0.8939, 0.8195, 0.1754], ["O", 0.2072, 0.3675, 0.3312], ["O", 0.9607, 0.6471, 0.0345], ["Si", 0.4236, 0.9782, 0.2843], ["B", 0.0267, 0.5563, 0.0391], ["O", 0.5344, 0.0943, 0.5199], ["O", 0.2679, 0.8602, 0.5472], ["B", 0.7569, 0.1535, 0.3862], ["Si", 0.9407, 0.9494, 0.1167], ["Si", 0.475, 0.1247, 0.6346], ["Si", 0.7613, 0.3506, 0.4803], ["Si", 0.6592, 0.5497, 0.0844], ["Si", 0.3612, 0.6738, 0.2796], ["O", 0.4968, 0.6717, 0.6957], ["O", 0.7293, 0.4556, 0.0271]]}, "run_times": ["r²SCAN and HSE06 on the channel's crystal in our DFT code (8 atoms): 52 s on 16 vCPUs (AMD EPYC).", "melt, quench and vibrations of the glass with PET-MAD, 6 runs (123 atoms): 1,423 to 1,888 s each on 4 vCPUs (AMD EPYC, Intel Xeon).", "r²SCAN relaxation of the glass in our DFT code, 6 runs (123 atoms): 105 to 310 s each on 16 vCPUs (AMD EPYC, Intel Xeon).", "levels of the glass in our DFT code, once with HSE06 and twice with dielectric-dependent PBE0, 6 runs (123 atoms): 286 to 684 s each on 16 vCPUs (AMD EPYC, Intel Xeon).", "melt and quench of the insulator on the channel with PET-MAD, 10 runs (279 atoms): 1,120 to 1,779 s each on 16 vCPUs (AMD EPYC).", "r²SCAN relaxation of the stack in our DFT code, 10 runs (279 atoms): 307 to 1,328 s each on 16 vCPUs (AMD EPYC, Intel Xeon)."]}